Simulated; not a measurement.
{"conductor": "NiSi2 (fluorite)", "space_group": "Fm-3m (225)", "shape": "a free-standing (111) film with both faces ending in Si that, as cut, lies 0.78 Å above the next layer, of Ni", "atoms_in_the_bare_cut's_repeat": "Ni4Si8", "cover_on_the_upper_face": "F", "nominal_thickness_nm_at_r²SCAN's_lattice": 1.24, "series": ["The (111) films of NiSi2 (fluorite) with both faces ending in Si that, as cut, lies 0.78 Å above the next layer, of Ni, with F on the upper face", "Covers on the 1.24 nm (111) film of NiSi2 (fluorite) with both faces ending in Si that, as cut, lies 0.78 Å above the next layer, of Ni"], "about": "The ballistic conductance counts the channels that are open along the current, with the atoms at rest. It's the most that this perfect periodic structure could pass, with ideal contacts, and isn't a resistivity: a real line conducts far less once it's longer than a mean free path, and roughness can scatter its surface's states most.", "method": "Plane-wave PAW DFT in VASP, in r²SCAN, PBEsol and RPBE, at 450 eV, with the datasets F, Si and Ni, about 13 Å of vacuum and no dipole correction. The structure is r²SCAN's, and in PBEsol and RPBE it's scaled evenly to that method's own bulk volume, without being relaxed again. The self-consistent run, which gives the work function, has a Gaussian smearing of 0.06 eV, and k-points that span 60 Å or more. In its fixed potential we took the bands and their slopes at 589 k-points in r²SCAN, on a mesh that is 3 times as fine near the Fermi level. Our own script then continued each level linearly across its cell of that mesh, found the chemical potential at 300 K, and averaged the number of open channels over the electrons' energies. The bulk's values are calculated likewise, along the same direction. The nominal thickness is that of a layer that holds the conductor's atoms at the bulk's mean volume for an atom. The adsorption energy is over the bare film and half of a molecule of F2, at 0 K and with no zero-point energy, so a negative one binds. 1 fΩ m² is 10⁻¹⁵ Ω m², and one quantum is 77.5 µS.", "structure_found_by": "It's a flat cut through the crystal. It keeps r²SCAN's bulk lattice along its plane, in the shortest repeat. PBEsol relaxed all its atoms, both as cut and from a shaken start with no symmetry. The shaken one ended no lower, to within 5 meV, so r²SCAN then relaxed the other. Longer repeats and other packings weren't searched, so it needn't be the lowest form, and a real film might reconstruct or break up. One F atom in each repeat was then set on the upper face at 6 places in turn, and the whole film was shaken and relaxed in PBEsol. Those ended up to 0.00 eV apart, and r²SCAN relaxed the lowest, in any symmetry that it nearly had and that cost it no energy. Other coverages, other orders and starts beneath the face weren't tried. The cover has one atom in each repeat of the bare film, or 8.0 per nm². It's perfectly ordered, so it changes the bands but scatters nothing. Its atoms lie 3.8 Å apart, in rows that are 3.3 Å apart and run at 60° to [10-1] and 30° to [1-21]. r²SCAN's relaxation has 0.1 eV of smearing, and k-points that span 40 Å or more. With those it also tried a start with parallel moments and one with mixed signs. No moment of 0.1 μB stayed that lowers the cell by 3 meV, so the final runs start with no spin.", "tests": "Our sums gave free electrons' exact conductance within 1% in one, two and three dimensions, but they can miscount at a node or a small gap, usually upwards, unless the mesh there is very fine. Several metals' bulk conductances are within about 1% of those that a second code, our DFT code, gave by another method, and CoSi's and CuAl2's within 3%. A finer mesh moved most tested bulks' by at most about 1%. In seven films, of Cu, Ru, Mo, NiAl, MoP, CoSi and NbAs, a cutoff of 600 eV, 5 Å more vacuum, denser k-points or a finer mesh for the bands moved r²SCAN's conductance by at most 1.1%, its excess energy by 0.4% and its work function by 0.03 eV (0.7%). ", "lab_check": "The conductance hasn't been checked against measurements. The work functions missed our check, on 24 clean faces of ten elements, in films of 1.5 nm or more, against Derry, Kern and Worth's recommended values (as arXiv:1902.07811 quotes them). On average r²SCAN's were 0.28 eV (5.9%) off, PBEsol's 0.20 eV (4.2%) and RPBE's 0.41 eV (8.7%), mostly too low, where our mark was 5%. Their changes between faces were 38 to 43% off, against a mark of 35%, though about 89% had the right sign.", "results": {"r²SCAN": {"ballistic_conductance_along": {"[10-1]": {"in_quanta_of_2e2_over_h_per_nm_of_width": 7.25, "per_area_of_the_cross_section_per_fOhm_m2": 0.452, "the_bulk's_per_fOhm_m2": 0.551, "over_the_bulk's": 0.82, "over_the_bare_film's": 0.923, "quanta_with_the_chemical_potential_shifted_by_eV": {"-0.2": 7.77, "-0.1": 7.61, "+0.1": 6.92, "+0.2": 7.8}, "conductivity_over_the_bulk's_if_all_states_had_one_lifetime": 0.774}, "[1-21]": {"in_quanta_of_2e2_over_h_per_nm_of_width": 7.31, "per_area_of_the_cross_section_per_fOhm_m2": 0.455, "the_bulk's_per_fOhm_m2": 0.572, "over_the_bulk's": 0.797, "over_the_bare_film's": 0.909, "quanta_with_the_chemical_potential_shifted_by_eV": {"-0.2": 7.88, "-0.1": 7.7, "+0.1": 6.89, "+0.2": 7.69}, "conductivity_over_the_bulk's_if_all_states_had_one_lifetime": 0.774}}, "density_of_states_at_the_chemical_potential_per_eV_and_atom_of_the_conductor": 0.219, "the_bulk's_density_of_states": 0.272, "mean_of_the_two_faces'_work_functions_eV": 5.58, "adsorption_energy_eV_per_atom": -4.2}, "PBEsol": {"lengths_scaled_by": 1.0016, "ballistic_conductance_along": {"[10-1]": {"in_quanta_of_2e2_over_h_per_nm_of_width": 7.23, "per_area_of_the_cross_section_per_fOhm_m2": 0.45, "the_bulk's_per_fOhm_m2": 0.584, "over_the_bulk's": 0.771, "over_the_bare_film's": 0.83, "quanta_with_the_chemical_potential_shifted_by_eV": {"-0.2": 8.01, "-0.1": 7.82, "+0.1": 7.85, "+0.2": 8.24}, "conductivity_over_the_bulk's_if_all_states_had_one_lifetime": 0.676}, "[1-21]": {"in_quanta_of_2e2_over_h_per_nm_of_width": 7.22, "per_area_of_the_cross_section_per_fOhm_m2": 0.449, "the_bulk's_per_fOhm_m2": 0.608, "over_the_bulk's": 0.739, "over_the_bare_film's": 0.813, "quanta_with_the_chemical_potential_shifted_by_eV": {"-0.2": 8.1, "-0.1": 7.88, "+0.1": 7.76, "+0.2": 8.13}, "conductivity_over_the_bulk's_if_all_states_had_one_lifetime": 0.676}}, "density_of_states_at_the_chemical_potential_per_eV_and_atom_of_the_conductor": 0.235, "the_bulk's_density_of_states": 0.29, "mean_of_the_two_faces'_work_functions_eV": 5.5, "adsorption_energy_eV_per_atom": -3.99}, "RPBE": {"lengths_scaled_by": 1.0172, "ballistic_conductance_along": {"[10-1]": {"in_quanta_of_2e2_over_h_per_nm_of_width": 7.44, "per_area_of_the_cross_section_per_fOhm_m2": 0.456, "the_bulk's_per_fOhm_m2": 0.595, "over_the_bulk's": 0.765, "over_the_bare_film's": 0.808, "quanta_with_the_chemical_potential_shifted_by_eV": {"-0.2": 7.58, "-0.1": 7.35, "+0.1": 8.3, "+0.2": 8.37}, "conductivity_over_the_bulk's_if_all_states_had_one_lifetime": 0.63}, "[1-21]": {"in_quanta_of_2e2_over_h_per_nm_of_width": 7.42, "per_area_of_the_cross_section_per_fOhm_m2": 0.455, "the_bulk's_per_fOhm_m2": 0.62, "over_the_bulk's": 0.733, "over_the_bare_film's": 0.796, "quanta_with_the_chemical_potential_shifted_by_eV": {"-0.2": 7.66, "-0.1": 7.41, "+0.1": 8.18, "+0.2": 8.23}, "conductivity_over_the_bulk's_if_all_states_had_one_lifetime": 0.63}}, "density_of_states_at_the_chemical_potential_per_eV_and_atom_of_the_conductor": 0.268, "the_bulk's_density_of_states": 0.3, "mean_of_the_two_faces'_work_functions_eV": 5.42, "adsorption_energy_eV_per_atom": -3.81}}, "agreement_on_the_conductance_per_area": {"[10-1]": {"range_across_methods_as_percent_of_their_mean": 1, "it_is": "below the bulk's in every method"}, "[1-21]": {"range_across_methods_as_percent_of_their_mean": 1, "it_is": "below the bulk's in every method"}}, "inside_the_film": {"about": "In r²SCAN. The shares of the conductance along [10-1] weigh each state by its projections on the atoms' spheres, which favour d orbitals.", "layers": 12, "spacings_of_the_top_layers_in_the_bulk_and_here_A": [[0.777, 0.892], [0.777, 0.511], [1.554, 1.707]], "the_cover": {"atoms_per_nm2": 8.0, "height_over_the_conductor's_highest_atom_A": 1.6, "bonds_within_1.25_times_its_shortest_A": {"Si": [1.6]}, "percent_of_the_conductance": 1.5}, "percent_of_the_conductance_by_layer_from_the_top": [["Si", 4.2], ["Ni", 14.9], ["Si", 3.6], ["Si", 4.0], ["Ni", 14.2], ["Si", 3.0], ["Si", 4.8], ["Ni", 13.1], ["Si", 3.8], ["Si", 3.6], ["Ni", 19.9], ["Si", 9.3]]}, "structure_in_r²SCAN": {"repeat_A": [[3.8064, 0.0, 0.0], [1.9032, 3.2965, 0.0]], "currents'_directions": {"[10-1]": [1.0, 0.0, 0.0], "[1-21]": [0.0, -1.0, 0.0]}, "atoms_A": [["Si", 3.901, 2.115, 7.518], ["Ni", 1.997, 1.016, 8.228], ["Si", 0.094, -0.083, 8.901], ["Si", 1.997, 1.016, 10.507], ["Ni", 0.094, -0.083, 11.272], ["Si", 3.901, 2.115, 12.022], ["Si", 0.094, -0.083, 13.62], ["Ni", 3.901, 2.115, 14.317], ["Si", 1.997, 1.016, 15.104], ["Si", 3.901, 2.115, 16.811], ["Ni", 1.997, 1.016, 17.322], ["Si", 0.094, -0.083, 18.214], ["F", 1.997, 3.214, 19.815]]}, "run_times": ["r²SCAN relaxation of a bulk crystal, in VASP, 2 runs (3 atoms): 15 to 37 s each on 16 vCPUs (Intel Xeon).", "r²SCAN bands of a bulk crystal, in VASP (3 atoms): 272 s on 32 vCPUs (AMD EPYC).", "PBEsol relaxation of a bulk crystal, in VASP, 2 runs (3 atoms): 10 to 131 s each on 16 vCPUs (AMD EPYC, Intel Xeon).", "PBEsol bands of a bulk crystal, in VASP (3 atoms): 109 s on 32 vCPUs (AMD EPYC).", "RPBE relaxation of a bulk crystal, in VASP, 2 runs (3 atoms): 12 to 18 s each on 16 vCPUs (AMD EPYC).", "RPBE bands of a bulk crystal, in VASP (3 atoms): 127 s on 32 vCPUs (AMD EPYC).", "PBEsol relaxation of a film, in VASP, 9 runs (12 to 13 atoms): 46 to 1,408 s each on 16 vCPUs (AMD EPYC, Intel Xeon).", "r²SCAN relaxation of a film, in VASP, 2 runs (12 to 13 atoms): 472 to 913 s each on 16 vCPUs (AMD EPYC).", "r²SCAN single point of a film, in VASP, 5 runs (12 to 13 atoms): 175 to 629 s each on 16 vCPUs (AMD EPYC).", "r²SCAN bands of a film, in VASP, 2 runs (12 to 13 atoms): 2,722 to 4,742 s each on 16 vCPUs (AMD EPYC).", "r²SCAN single point of a bulk crystal, in VASP (3 atoms): 130 s on 16 vCPUs (AMD EPYC).", "PBEsol bands of a film, in VASP, 2 runs (12 to 13 atoms): 1,003 to 1,376 s each on 16 vCPUs (AMD EPYC, Intel Xeon).", "PBEsol single point of a bulk crystal, in VASP (3 atoms): 58 s on 16 vCPUs (AMD EPYC).", "RPBE bands of a film, in VASP, 2 runs (12 to 13 atoms): 1,250 to 1,700 s each on 16 vCPUs (AMD EPYC, Intel Xeon).", "RPBE single point of a bulk crystal, in VASP (3 atoms): 33 s on 16 vCPUs (Intel Xeon).", "PBEsol relaxation of a film, in VASP, which ended unfinished, 4 runs (13 atoms): 1,463 to 2,713 s each on 16 vCPUs (AMD EPYC, Intel Xeon).", "r²SCAN relaxation of a molecule, in VASP, 2 runs (2 atoms): 22 to 31 s each on 16 vCPUs (AMD EPYC).", "r²SCAN single point of a molecule, in VASP (2 atoms): 42 s on 16 vCPUs (AMD EPYC).", "PBEsol single point of a film, in VASP (12 atoms): 100 s on 16 vCPUs (AMD EPYC).", "PBEsol relaxation of a molecule, in VASP, 2 runs (2 atoms): 6 to 47 s each on 16 vCPUs (AMD EPYC).", "PBEsol single point of a molecule, in VASP (2 atoms): 12 s on 16 vCPUs (AMD EPYC).", "RPBE single point of a film, in VASP (12 atoms): 106 s on 16 vCPUs (Intel Xeon).", "RPBE relaxation of a molecule, in VASP, 2 runs (2 atoms): 8 to 17 s each on 16 vCPUs (AMD EPYC).", "RPBE single point of a molecule, in VASP (2 atoms): 12 s on 16 vCPUs (AMD EPYC)."]}